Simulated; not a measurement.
{"formula": "AgGa3As2Se2", "space_group": "P-4m2", "property": "point defect", "of": {"defect": "Nd on Ag's site"}, "method": {"name": "r²SCAN supercell at one k-point, searched from several starting structures in PBEsol, corrected for its size, and set against HSE06's band edges, with the 4f electrons of Nd held in the core, as many as Nd³⁺ has", "program": "VASP 6.6.1, with our DFT code for the band edges and the permittivity, and pydefect 0.10.1 for the correction", "known_error": "This sort of defect wasn't checked systematically, but donors' levels deeper than 0.1 eV were 0.4 eV from measured ones on average, and anion vacancies' 0.6 eV; any level at which the 4f shell of Nd gains or loses an electron is missing, and so is any charge that needs one; formation energies were 0.5 eV off for Schottky and Frenkel pairs, nearly all in halides, and a like calculation of neutral oxygen vacancies was 0.8 eV off."}, "notes": ["Charges from +2 to 0 were calculated, in a supercell of 64 atoms whose images lie 11.3 Å apart. There, at one mean-value k-point, away from Γ, VASP relaxed eight defect structures with PBEsol, and then, with r²SCAN, the best at each charge that the defect held. A relaxation stops, often at its first step in the second functional, once it is predicted to gain under 4 meV more in the first or 8 meV in the second, and that gain is counted. One that runs out of steps may have up to 50 meV left. The size correction (after Kumagai and Oba) uses a static permittivity of 10.4 to 11.9 by axis, from our DFT code's perturbation theory with r²SCAN. That functional gives this crystal a direct gap of only 0.45 eV, so the permittivity is a rough one, from a coarse k-mesh that avoids the points of high symmetry.", "Only the nearest neighbours are listed, so longer bonds may be left out.", "The remaining notes are on the crystal's structure and ground state.", "r²SCAN puts Cu's and Ag's filled d levels too high, so such a compound's gap is typically 0.6 to 1.1 eV too narrow, and can close."], "caution": "Some of these results are doubtful; see the notes after them.", "values": {"host_band_gap_eV": 0.94, "stable_charges": [2, 1, 0], "further_charges_may_be_stable": true, "transition_levels": [{"charges": "+2/+1", "above_valence_band_eV": 0.91, "below_conduction_band_eV": 0.04, "kind": "shallow donor"}, {"charges": "+1/0", "above_valence_band_eV": 0.93, "below_conduction_band_eV": 0.01, "kind": "shallow donor"}], "formation_energy_with_fermi_level_at_valence_band_top_eV": {"+2": 0.76, "+1": 1.66, "0": 2.6}, "formation_energy_with_fermi_level_in_mid_gap_eV": 1.7, "growth_for_these_energies": {"favours_the_defect": "most", "chemical_potentials_from_elements_at_0_K_eV": {"Nd": -4.36, "Ag": 0.0}, "in_equilibrium_with": ["the phases into which the crystal would decompose, in its place", "elemental Ag", "solid GaAs from the Materials Project", "solid GaSe from the Materials Project", "solid Nd₂Se₃ (structure by analogy)"]}}, "structure": {"cell": {"a": 3.992, "c": 11.979}, "sites": [["Ag", "1a", 0, 0, 0], ["Ga", "1d", 0, 0, 0.5], ["Ga", "2f", 0.5, 0.5, 0.2637], ["As", "2g", 0, 0.5, 0.3815], ["Se", "2g", 0, 0.5, 0.855]], "relaxed_in": "r²SCAN", "starting_structure": "a calculated one, made by putting other elements into a structure from the Materials Project or the Crystallography Open Database and relaxing it with the learned potential PET-OMat"}, "ground_state": {"method": "r²SCAN", "program": "our DFT code", "energy_above_hull_meV_per_atom": 16, "magnetic_order": "none"}, "notes_on_the_results": {"notes": ["Aligned by the mean electrostatic potential, HSE06's valence-band top lies 0.28 eV below r²SCAN's, and its conduction-band bottom 0.24 eV above r²SCAN's, whose gap is 0.42 eV with the supercell's settings. Unless it is said below, a deep level stays put while those edges move, so its depth changes by that edge's shift.", "The level (+2/+1) is shallow: no deeper state of its electron was found by a search that began in PBEsol, and a hydrogen-like model with a calculated band mass of 0.088 free-electron masses binds it by roughly 0.037 eV. The level (+1/0) is shallow: no deeper state of its electron was found by a search that began in PBEsol, and a hydrogen-like model with a calculated band mass of 0.088 free-electron masses binds it by under 0.01 eV.", "At a charge of +2, it has 4 Se at 2.80 to 2.83 Å, where Ag had 4 Se at 2.65 Å.", "These energies put the crystal 16 meV per atom above its competing phases of other formulas, which is within the functional's error, so it is taken as level with them, which narrows the chemical potentials' range or fixes them.", "The 4f electrons of Nd are held in the core, so any band edge, level or trapping that they would bring is left out. No run was made at a negative charge, since the search stops where PBEsol shows no level of the defect's own for more electrons, so such a state isn't ruled out."]}, "run_times": {"this_property": ["Our DFT code, r²SCAN single point (8 atoms, 50 k-points): 8 s on 4 vCPUs (AMD EPYC).", "Our DFT code, HSE06 single point with band energies (8 atoms, 147 k-points, bands at 1 k-point): 65 s on 16 vCPUs (AMD EPYC).", "Our DFT code, HSE06 single point (8 atoms, 147 k-points): 44 s on 16 vCPUs (AMD EPYC).", "Our DFT code, r²SCAN single point with band energies (8 atoms, 150 k-points, bands at 4 k-points): 10 s on 4 vCPUs (AMD EPYC).", "Our DFT code, r²SCAN DFPT permittivity and Born charges with their ground state (8 atoms, 50 k-points): 4.7 min on 4 vCPUs (AMD EPYC).", "Our DFT code, r²SCAN DFPT Γ-point phonons with their ground state (8 atoms, 50 k-points): 18 min on 4 vCPUs (AMD EPYC).", "pydefect, finite-size charge corrections, 4 runs: 2 s each on 4 vCPUs, summing to 8 s.", "Its runs, timed or not, include those on the perfect crystal, and any on an element, but not those behind its hull of competing phases."]}}